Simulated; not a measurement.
{"formula": "Pb(OH)Cl", "space_group": "C2/m", "property": "point defect", "of": {"defect": "S on O's site"}, "method": {"name": "HSE06 supercell at one k-point, with the atoms held where r²SCAN+rVV10 left them after a search in PBEsol, and corrected for its size", "program": "VASP 6.6.1, with our DFT code for the band gap and the permittivities, and pydefect 0.10.1 for the correction", "known_error": "This sort of defect wasn't checked systematically, but donors' levels deeper than 0.1 eV were 0.3 eV from measured ones on average, and anion vacancies' 0.5 eV; it binds localised holes less deeply than our study in r²SCAN, by up to 2 eV in the widest gaps."}, "notes": ["Charges from +2 to −2 were calculated, in a supercell of 64 atoms whose images lie 10.8 Å apart. There, at one mean-value k-point, away from Γ, VASP relaxed 21 defect structures with PBEsol, and then, with r²SCAN+rVV10, the best at each charge that the defect held. A relaxation stops, often at its first step in the second functional, once it is predicted to gain under 4 meV more in the first or 8 meV in the second, and that gain is counted. One that runs out of steps may have up to 50 meV left. The size correction (after Kumagai and Oba) uses a static permittivity of 15 to 27 by axis.", "An electron that might trap itself beside it wasn't sought. Only the nearest neighbours are listed, so longer bonds may be left out.", "In such a compound of Pb, HSE06's gap may be too wide as well as too narrow, and the levels' depths err with it.", "The remaining notes are on the crystal's structure and ground state.", "The gap in r²SCAN+rVV10 is typically 20 to 30% too narrow, by our tests.", "With spin–orbit coupling a gap in r²SCAN+rVV10 is usually too narrow, so it needn't be nearer the real one than the gap without."], "caution": "Some of these results are doubtful; see the notes after them.", "structure": {"cell": {"a": 10.811, "b": 3.996, "c": 7.202, "beta": 117.46}, "sites": [["Pb", "4i", 0.1716, 0, 0.2379], ["O", "4i", 0.2002, 0, 0.5875], ["H", "4i", 0.1177, 0, 0.6078], ["Cl", "4i", 0.4334, 0, 0.1928]], "relaxed_in": "r²SCAN+rVV10", "starting_structure": "a measured one from the Crystallography Open Database"}, "values": {"host_band_gap_eV": 3.78, "stable_charges": [2, 0, -2], "transition_levels": [{"charges": "+2/0", "above_valence_band_eV": 0.77, "below_conduction_band_eV": 3.01}, {"charges": "0/-2", "above_valence_band_eV": 3.49, "below_conduction_band_eV": 0.3}]}, "ground_state": {"method": "r²SCAN+rVV10", "program": "our DFT code", "energy_above_hull_meV_per_atom": 0, "magnetic_order": "none"}, "repeats": [{"of": "the study of a defect in HSE06", "report": ["Our DFT code repeated one HSE06 run for each charge that counts, on the structure that was picked from VASP's runs, with its own PAW files. Counting from the valence-band top, it has (+2/0) at 0.75 eV (0.77 eV); (0/−2) at 3.47 eV (3.49 eV). VASP's values are in brackets. The gap, the step from the supercell's k-point to the true valence-band top and the permittivity weren't repeated. Our DFT code's orbitals weren't examined, so VASP's runs decide which states count."], "run_times": {"this_calculation": ["Our DFT code, HSE06 single point, 6 runs (64 atoms, 1 k-point): from 50 s to 2.2 min (both of those: spin-polarised, charged cell) on 16 vCPUs, summing to 8.3 min.", "pydefect, finite-size charge corrections, 4 runs: 2 to 3 s each on 4 vCPUs, summing to 10 s.", "Our DFT code, r²SCAN+rVV10 single point with band energies (8 atoms, 144 k-points, bands at 26 k-points): 9 s on 4 vCPUs (Intel Xeon).", "Together these used 2.2 vCPU-hours."]}}], "notes_on_the_results": {"notes": ["VASP then ran HSE06 on six of the defect's structures and on the perfect cell, with the atoms held. Those are the states that were stable in r²SCAN or might become so, and the hybrid hasn't tested any other charge. The valence-band top is the perfect cell's highest level, moved by r²SCAN's step from its k-point to the true top, and the gap of 3.8 eV is HSE06's by our DFT code. These values leave out spin–orbit coupling, which narrows the ground state's gap by 0.29 eV.", "As the Fermi level rises through the gap, the defect's charge goes from +2 to 0, then −2. (+2/0) lies 0.77 eV above the valence-band top and 3.01 eV below the conduction-band bottom. It takes more than one electron at once (negative U), and there the charge +1 lies 0.18 eV higher. (0/−2) lies 3.49 eV above the valence-band top and 0.30 eV below the conduction-band bottom. It takes more than one electron at once (negative U), and there the charge −1 lies 0.69 eV higher.", "Counting from the valence-band top, the study from r²SCAN+rVV10's energies, in the same gap, has (+2/+1) unsettled at 0.38 eV; (+1/0) at 0.88 eV; (0/−2) at 3.39 eV. That study's energy at a charge of +1 isn't plain r²SCAN's, whose self-interaction tends to spread a carrier. The trapped hole's energy is taken from its orbital, as calculated in the same structure without that carrier.", "At a charge of 0, it has 1 H at 1.35 Å, where O had 1 H at 0.97 Å, and lies 0.4 Å off the site, and one H atom has moved 0.9 Å away from the defect's site. At a charge of −2, it has 1 H at 2.22 Å and 3 Pb at 2.64 to 2.69 Å, where O had 1 H at 0.97 Å and 3 Pb at 2.39 to 2.43 Å (of which 1 H is now 3.08 Å away), and lies 0.7 Å off the site, and one H atom has moved 2.8 Å away from the defect's site. At a charge of +2, it has 1 H at 1.38 Å, where O had 1 H at 0.97 Å, and lies 1.4 Å off the site, and one H atom has moved 1.1 Å away from the defect's site.", "With self-interaction taken out, the study in r²SCAN traps a hole 0.88 eV from the valence-band top, at a charge of +1. Methods can differ by half an eV or more on such a carrier, even on one structure.", "That near the conduction-band bottom, and at so high a charge, (0/−2) may not lie in the gap at all, given the error of the correction for the cell's size."]}, "run_times": {"this_property": ["Our DFT code, r²SCAN single point, 2 runs (8 atoms): 6 s (72 k-points) and 9 s (288 k-points) on 4 vCPUs (AMD EPYC).", "Our DFT code, r²SCAN single point with band energies, 3 runs (8 atoms, 72 k-points): from 7 s (bands at 29 k-points) to 11 s (bands at 150 k-points) on 4 vCPUs (AMD EPYC), summing to 25 s.", "Our DFT code, HSE06 single point with band energies (8 atoms, 36 k-points, bands at 2 k-points): 16 s on 16 vCPUs (AMD EPYC).", "Our DFT code, r²SCAN single point with band energies (8 atoms, 144 k-points, bands at 4 k-points): 9 s on 4 vCPUs (AMD EPYC).", "Our DFT code, r²SCAN DFPT Γ-point phonons, permittivity and Born charges with their ground state (8 atoms, 72 k-points, further k-points of its own for the field's response): 15 s on 16 vCPUs (AMD EPYC).", "Our DFT code, r²SCAN DFPT Γ-point phonons with their ground state (8 atoms, 288 k-points): 18 s on 16 vCPUs (AMD EPYC).", "pydefect, finite-size charge corrections, 51 runs: 2 to 8 s each on 4 vCPUs, summing to 3.2 min.", "Its runs, timed or not, include those on the perfect crystal, and the semilocal search for the defect's structures."]}}